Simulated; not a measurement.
{"series": "Splitting the dimer of In(SMe)Z2, in the gas", "what_changes": "the ligand Z", "about": "These values are gathered from the members' own records, and the series may have further members that aren't given here. A pair of members is compared in the methods that have both. The methods disagree on it if two put it in opposite orders, each by more than any stated margin, and it's otherwise too close to tell if one is within that margin. Signs are counted likewise. A percentage is null where the mean size is within the margin. Agreement between methods doesn't show that they're right.", "quantities": [{"quantity": "the reaction's enthalpy at 298 K, in kJ/mol", "methods_and_checks": ["Single points, in Gaussian bases, on PBE0-D3(BJ) structures, with shared vibrational and spin–orbit terms. CCSD(T) is in a triple-zeta basis, with MP2's correction to quadruple zeta. A member may never have been made. The check that follows covers only the members that are marked as within it. On 20 measured enthalpies of splitting dimers (halides of Li, Na, K, Al, Ga, In, Sn and Fe, and Al2Me6), ωB97M-V is off by a mean of 5 kJ/mol (3.1%), and passes the marks that were set beforehand."], "members": [{"member": "InH2(SMe) (Z = H)", "note": "The dimer is bridged by 2 SMe.", "ωB97M-V": 159.3, "PBE0-D3(BJ)": 162.0, "r²SCAN-D4": 161.7, "ωB97M(2)": 163.6, "CCSD(T)": 160.7}, {"member": "InMe2(SMe) (Z = Me)", "note": "The dimer is bridged by 2 SMe.", "ωB97M-V": 158.1, "PBE0-D3(BJ)": 159.8, "r²SCAN-D4": 158.6, "ωB97M(2)": 161.7, "CCSD(T)": 160.6}, {"member": "InCl2(SMe) (Z = Cl)", "note": "The dimer is bridged by 2 SMe.", "ωB97M-V": 172.5, "PBE0-D3(BJ)": 176.0, "r²SCAN-D4": 173.1, "ωB97M(2)": 177.6, "CCSD(T)": 173.6}], "agreement": {"margin": 4.0, "all methods": {"on_each_member's_sign": {"agree": 3, "disagree": 0}, "on_each_pair's_order": {"agree": 2, "disagree": 0, "too_close_to_tell": 1}}, "PBE0-D3(BJ) against ωB97M-V": {"on_each_member's_sign": {"agree": 3, "disagree": 0}, "on_each_pair's_order": {"agree": 2, "disagree": 0, "too_close_to_tell": 1}, "mean_difference": 2.63, "mean_absolute_difference_as_percent_of_the_mean_size": 1.6, "mean_absolute_difference_in_changes_between_members_as_percent_of_their_mean_size": 12.5}, "r²SCAN-D4 against ωB97M-V": {"on_each_member's_sign": {"agree": 3, "disagree": 0}, "on_each_pair's_order": {"agree": 2, "disagree": 0, "too_close_to_tell": 1}, "mean_difference": 1.17, "mean_absolute_difference_as_percent_of_the_mean_size": 0.7, "mean_absolute_difference_in_changes_between_members_as_percent_of_their_mean_size": 13.2}, "ωB97M(2) against ωB97M-V": {"on_each_member's_sign": {"agree": 3, "disagree": 0}, "on_each_pair's_order": {"agree": 2, "disagree": 0, "too_close_to_tell": 1}, "mean_difference": 4.33, "mean_absolute_difference_as_percent_of_the_mean_size": 2.7, "mean_absolute_difference_in_changes_between_members_as_percent_of_their_mean_size": 10.4}, "CCSD(T) against ωB97M-V": {"on_each_member's_sign": {"agree": 3, "disagree": 0}, "on_each_pair's_order": {"agree": 2, "disagree": 0, "too_close_to_tell": 1}, "mean_difference": 1.67, "mean_absolute_difference_as_percent_of_the_mean_size": 1.0, "mean_absolute_difference_in_changes_between_members_as_percent_of_their_mean_size": 9.7}}}]}